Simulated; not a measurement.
{"formula": "Ce6PuCoSn2", "space_group": "Fm-3m", "property": "Bader charges", "method": {"name": "r²SCAN, with Bader's analysis of the density", "program": "our DFT code", "known_error": "In our tests on over 100 crystals, our DFT code's and VASP's mean charges of an element differed by 0.01 e in the median, and by about 0.3 e at most, in perchlorates, where our DFT code's match a calculation with all the electrons."}, "notes": ["A Bader charge is not an oxidation state: in a salt it's usually smaller, and in an alloy it also counts how the atoms share the space.", "Our own script averages the atoms' charges, and gives any maximum of the density on a bond between two like atoms of a non-metal or metalloid to those atoms.", "Electrons between the atoms, as in an electride, count as an atom's unless the density has a maximum there.", "The values leave out spin–orbit coupling.", "The remaining notes are on the crystal's structure and ground state.", "r²SCAN leaves the 4f electron of trivalent Ce at the Fermi level, which can make an insulator a metal. A partly filled 4f shell has several states in r²SCAN, and a calculation can end in one that is up to 0.1 eV per atom above the lowest. r²SCAN puts the magnetic metals Cr, Fe and Co too low in energy beside many of their compounds, so one that has been made can seem unstable, most of all where that element is among its competing phases.", "DFT can miss strong correlation in the 5f bands of plutonium, so the real states at the Fermi level may be quite different."], "caution": "The crystal's structure or ground state is in some doubt; see the notes after the results.", "structure": {"cell": {"a": 10.163}, "sites": [["Ce", "24e", 0.242, 0, 0], ["Pu", "4a", 0, 0, 0], ["Co", "4b", 0.5, 0.5, 0.5], ["Sn", "8c", 0.25, 0.25, 0.25]], "relaxed_in": "r²SCAN", "starting_structure": "a calculated one from the Alexandria database"}, "values": {"mean_charges_e": {"Ce": 0.89, "Pu": -0.85, "Co": -1.38, "Sn": -1.56}, "mean_basin_volumes_Å3": {"Ce": 23.2, "Pu": 19.8, "Co": 19.4, "Sn": 41.9}}, "ground_state": {"method": "r²SCAN", "program": "our DFT code", "energy_above_hull_meV_per_atom": 5, "magnetic_order": "antiferromagnetic"}, "notes_on_the_results": {"notes": ["The remaining notes are on the crystal's structure and ground state.", "DFT often gives a metal weak moments that the real one lacks, so this one's may not be real."]}, "run_times": {"this_property": ["Our DFT code, r²SCAN single point with Bader charges (20 atoms, 256 k-points, spin-polarised): 99 s on 16 vCPUs (AMD EPYC)."]}}